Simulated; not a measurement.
{"title": "A matched pair for the selective deposition of HfO₂: Hf(OiPr)₄, with AcOH as the inhibitor, on Cu(111) and on HfO₂", "precursor": "Hf(OiPr)₄ [tetraisopropoxohafnium]", "inhibitor": "AcOH [acetic acid]", "co-reactant": "H₂O [water]", "series": ["Selective deposition: each precursor, after AcOH [acetic acid], on two surfaces. The first is bare Cu(111), and the second is amorphous HfO₂ with 6.7 OH per nm²", "Selective deposition: Hf(OiPr)₄ [tetraisopropoxohafnium], after each inhibitor, on two surfaces. The first is bare Cu(111), and the second is amorphous HfO₂ with 6.7 OH per nm²"], "method": "Plane-wave PAW DFT, on periodic slabs. Learned potentials quenched any glass and proposed the poses and paths, and r²SCAN+rVV10 refined the lowest, so it gives the structures, bond lengths and charges. The other functionals' energies are single points on those structures, with hybrids only where the slab has a gap. A lower pose or path may exist, and only a few sorts of first reaction were searched. On a layer those were up to three sorts at what is left of the surface, and one attack on the inhibitor.", "known_errors": "Such calculations failed our test of whether they predict a measured selectivity. A kinetic rule, which we fixed beforehand, turned their energies into a call of growth on one surface, on the other, or with no selectivity. It was right for 22 of 50 published cases (44%), where always saying “no selectivity” is right for 25. Of the 25 selective cases it got 6 and had 3 backwards, and it called 9 of the other 25 selective. Where all the functionals agreed it was right for 19 of 38. On 24 further cases it got 11, as does that same guess. This tests the slabs, the energies and that rule together, and says nothing of any one energy's accuracy. The simpler comparisons of rates that are given here weren't tested themselves, and neither they nor the methods' agreement should be read as a forecast of whether or where a film grows. Each surface is one small, ideal patch, which is taken to stay as it is. A rate is that of the most reactive site that was found, however scarce, so a face with few such sites can seem as reactive as one with many. Steps, grain boundaries, dirt, later reactions, the precursor's decomposition in the gas and the growth of nuclei are left out, so a ratio of first steps' rates isn't a film's selectivity. This method's transition states missed our check against measurements: r²SCAN+rVV10 put 18 of 19, mostly of small molecules on silicon and metals, lower against the gas than experiments do, and was off by 0.38 eV on average (76% of their mean size, or 3.7 decades in a rate at 250 °C), and rev-vdW-DF2 by 0.30 eV (59%). A second check judged r²SCAN+rVV10's mean errors by pass marks that we fixed beforehand. Its measurements are mostly of small molecules, and its desorptions mostly of weakly bound ones, near 200 K. The 55 free-energy barriers to desorption from metals were 22% off, mostly too high, which passes, but is no better than guessing one value for all (rev-vdW-DF2 was 30% off, mostly too low, and misses). Without Au and Ag r²SCAN+rVV10's error is 32%, which would miss. The 31 on bare oxides and graphite were 18% off, which passes (rev-vdW-DF2 was 29% off, and misses). The 20 prefactors of desorption were 1.5 decades off, mostly too high, which only just passes, but is no better than guessing one value for all. The 16 free-energy barriers to a first reaction on metals were 26% off, mostly too low, which misses (rev-vdW-DF2 was 26% off, mostly too low, and misses). The 14 free-energy barriers to a layer's decomposition on metals were 51% off, mostly too high, which misses, and is no better than guessing one value for all (rev-vdW-DF2 was 50% off, and misses). The worst was four times too high, in a perfect layer that left its fragments no free site, and 3 more layers gave no value. The 10 chances that a precursor reacts at a collision were 4.2 decades off, too high in 8, which misses, and is no better than guessing one value for all (rev-vdW-DF2 was 4.0 decades off, too high in 8, and misses). About half of those references are our estimates from the dose that saturates a face, whereas the calculation is for its best site. The 12 chances that H₂ or CH₄ reacts at a collision with a metal were 1.6 decades off, too high in 12, which passes (rev-vdW-DF2 was 1.0 decades off, too high in 10, and passes). The 43 full layers' densities were 27% off, which misses. On metals the outcome was right for 42 of 43 molecules that react on heating, and 18 of 27 that leave whole, which misses. Another 5 of its slowest cases hadn't ended. No rate was checked for a precursor of Mo, Ru or Hf, on a native oxide, or for any precursor on a layer.", "definitions": "Energies are electronic ones, in eV, with no zero-point term. A binding energy, a top and a reaction energy count from the surface and the molecule apart, and are negative where they lie lower. A reaction's top is its highest saddle, or what stands in for one, and its products may lie higher still. Its barrier is that top above the whole molecule's bound state, as it's given. No barrier was searched between that state and the gas or a path's start, so the desorption barrier is taken as the binding's size. A reaction's values are those of the site where its path was followed, and its product may lie lower at another. A table of the fastest reaction's rates takes each method's own fastest at each temperature. But on a layer each reaction's way in from the gas was followed too, and gives the top where it's the harder step. A layer's loss counts from the intact layer, with any co-reactant apart. It's that of one of the better-held molecules, so a weaker one may go sooner, and the last ones later. A method that has no value for it is given r²SCAN+rVV10's in the fates. Those and the uptakes are a freshly dosed layer's, before any co-reactant. A star marks what is bound to the surface, and ·H a molecule or ligand that has taken up a hydrogen.", "rates": {"about": "Rates are by transition-state theory, from each named method's energies on r²SCAN+rVV10's structures, with a value for each temperature. The spread is the range of the methods' logarithms. rev-vdW-DF2 and optB88-vdW are close kin, so their agreement shows little. Gases are ideal, with their translation, rigid rotation, symmetry number and spin. Calculated vibrations are r²SCAN+rVV10's harmonic ones, of the whole molecule and of the surface's light atoms that it engages. A small imaginary one counts as real, and any under 50 cm⁻¹ is raised to that. Estimated vibrations come from a rule of ours, which turns a gas's rigid motions into soft vibrations and is fitted to calculated ones, so their prefactors are only typical ones. On 919 calculated states, most of them outside that fit, it misses the free energy's thermal part by 12% on average (about 13-fold in a rate at 280 °C), and by far more with bulky ligands, so it's shifted to match a like calculated state where there is one. For a bulky precursor that is bonded or reacting on an insulator's layer, that shift instead comes from fits of ours to how tightly its structure is held, made on about 4,000 calculated states. With each face left out in turn, they miss those states' thermal part by 5% on average (about threefold in a rate at 250 °C). They're less sure in the most crowded states, and at a top that is no saddle. On a conductor's layer the same fits are used, and are less sure, since they were made on insulators. They're corrected there by half of their mean miss on the clean face, for that precursor or else for others. Every site is taken to cover 0.2 nm², to match the calculated one, to ignore its neighbours and to trap each molecule that strikes it while it's empty. Desorption follows from that by detailed balance. “At once” marks a constant over kT/h, about 10¹³ s⁻¹, where this theory fails and no spread is given. A reaction's rate is how fast an unreacted site is converted for good, if that were its only reaction. A product can fall back until its by-product leaves, or until a further step uses it up, which is assumed to take a second. Only the time that a site spends unreacted is counted, so a rate can exceed that step's. A reaction with no barrier, whose product lies below the bound molecule, is taken straight from the gas, with no wait as that molecule, so its rate is an upper limit. A layer's group that leaves as a molecule counts as lost only once it's in the gas. An H atom that splits off an arriving molecule on a metal is assumed not to return. The rate includes the wait for a molecule, so it can't exceed the collisions, and methods that all reach that limit may still differ on the barrier. Tunnelling, other conformers and a weakly bound molecule's free gliding are left out, so the spread isn't the whole error. These are single steps on an ideal face, and not rates of growth.", "celsius": [150, 250, 350], "pressures_Pa": {"precursor": 10, "inhibitor": 100, "co-reactant": 100}}, "surfaces": {"Cu(111)": {"is": "bare Cu(111)", "work_function_eV": {"r²SCAN+rVV10": 4.94}}, "HfO₂": {"is": "amorphous HfO₂ with 6.7 OH per nm²", "note": "This is one patch of 1.2 nm² of one glass, whose sites differ from each other and from other patches'.", "slab's_band_edges_from_the_vacuum_eV": {"r²SCAN+rVV10": {"highest_filled": -5.68, "lowest_empty": -1.39}, "HSE06-D3(BJ)": {"highest_filled": -6.37, "lowest_empty": -1.07}}}}, "precursor_on_the_clean_surfaces": {"Cu(111)": {"cell": "1.48 nm², 108 atoms before the gas, 3×3 k-points and 540 eV", "whole_molecule": {"held_by": "2 bonds between its O and the face's Cu and 3 bonds between its Hf and the face's Cu", "shortest_distances_Å": {"its O to the face's Cu": 2.12, "its Hf to the face's Cu": 3.16}, "its_most_stretched_bond": "Hf–O, by 4%", "bader_charge_of_the_bound_molecule_e": -0.06, "binding_energy_eV": {"r²SCAN+rVV10": -1.99, "rev-vdW-DF2": -1.39, "optB88-vdW": -1.7, "spread": "0.60 eV (30%)"}, "vibrations": "calculated", "desorption": {"log10_prefactor_per_second_at_250_C": 19.8, "log10_rate_constant_per_second": {"r²SCAN+rVV10": [-3.6, 0.9, 3.9], "rev-vdW-DF2": [3.6, 6.7, 8.8], "optB88-vdW": [-0.1, 3.7, 6.2], "spread": [7.2, 5.8, 4.9]}}}, "fastest_reaction_by_r²SCAN+rVV10_at_250_C": {"equation": "Hf(OiPr)₄ → C₁₂H₂₇HfO₄* + H*, by C–H scission", "doubts": ["Some of these results are doubtful; see the notes after them."], "sort": "scission of one of its C–H bonds", "lengths_at_its_top_Å": {"C–H, parting": 1.74}, "bader_charge_of_the_gas's_atoms_at_its_end_e": 0.19, "reaction_energy_eV": {"r²SCAN+rVV10": -1.32, "rev-vdW-DF2": -0.68, "optB88-vdW": -0.97, "spread": "0.64 eV (48%)"}, "vibrations": "calculated", "log10_prefactor_per_second_at_250_C": 12.4, "notes_on_the_results": {"doubts": ["By r²SCAN+rVV10 at 250 °C its H could return within a second, so its rate holds only if that H is carried off."]}}, "other_reactions": [{"equation": "Hf(OiPr)₄ → Hf(OiPr)₃* + OiPr*", "r²SCAN+rVV10": {"reaction_energy_eV": -1.75}, "notes_on_the_results": {"doubts": ["At 250 °C its product mostly falls back."]}}]}, "HfO₂": {"cell": "2.39 nm², 210 atoms before the gas, 1×1 k-points and 540 eV", "whole_molecule": {"held_by": "2 bonds between its Hf and the face's O, 1 bond between its O and the face's Hf and 2 hydrogen bonds between its O and the face's H", "shortest_distances_Å": {"its Hf to the face's O": 2.16, "its O to the face's Hf": 2.18, "its O to the face's H": 1.6}, "its_most_stretched_bond": "Hf–O, by 11%", "bader_charge_of_the_bound_molecule_e": 0.02, "binding_energy_eV": {"r²SCAN+rVV10": -3.46, "rev-vdW-DF2": -2.86, "optB88-vdW": -3.36, "HSE06-D3(BJ)": -3.51, "ωB97M-V": -3.6, "spread": "0.74 eV (21%)"}, "vibrations": "calculated", "desorption": {"log10_prefactor_per_second_at_250_C": 23.5, "log10_rate_constant_per_second": {"r²SCAN+rVV10": [-17.0, -9.3, -4.0], "rev-vdW-DF2": [-9.9, -3.5, 0.8], "optB88-vdW": [-15.8, -8.3, -3.2], "HSE06-D3(BJ)": [-17.6, -9.7, -4.4], "ωB97M-V": [-18.7, -10.6, -5.2], "spread": [8.8, 7.1, 6.0]}}}, "fastest_reaction_by_r²SCAN+rVV10_at_250_C": {"equation": "O–H* + Hf(OiPr)₄ → O–Hf(OiPr)₃* + iPrOH", "sort": "exchange of its OiPr with the face's O–H", "lengths_at_its_top_Å": {"O–H, parting": 1.26, "H–O, forming": 1.17, "Hf–O, forming": 2.12}, "reaction_energy_with_the_by_product_in_the_gas_eV": {"r²SCAN+rVV10": -1.94, "rev-vdW-DF2": -1.5, "optB88-vdW": -1.84, "HSE06-D3(BJ)": -2.01, "ωB97M-V": -2.01, "spread": "0.51 eV (26%)"}, "the_same_with_the_product_settled_to_a_lower_form_which_the_rates_do_not_use_eV": {"r²SCAN+rVV10": -2.05, "rev-vdW-DF2": -1.64, "optB88-vdW": -1.95, "HSE06-D3(BJ)": -2.12, "ωB97M-V": -2.12, "spread": "0.48 eV (23%)"}, "desorption_barrier_of_the_by_product_eV": {"r²SCAN+rVV10": 0.87, "rev-vdW-DF2": 0.74, "optB88-vdW": 0.89, "HSE06-D3(BJ)": 0.81, "ωB97M-V": 0.94, "spread": "0.20 eV (23%)"}, "vibrations": "calculated", "log10_prefactor_per_second_at_250_C": 12.7}, "other_reactions": [{"equation": "Hf(OiPr)₄ → Hf(OiPr)₃* + OiPr*", "doubts": ["Some of these results are doubtful; see the notes after them."], "r²SCAN+rVV10": {"reaction_energy_eV": -2.81}, "notes_on_the_results": {"doubts": ["At 250 °C its product mostly falls back.", "Its saddle is very loose, or another motion's."]}}]}}, "inhibitor_on_the_clean_surfaces": {"Cu(111)": {"cell": "0.88 nm², 64 atoms before the gas, 4×4 k-points and 540 eV", "whole_molecule": {"held_by": "1 bond between its O and the face's Cu", "shortest_distances_Å": {"its O to the face's Cu": 2.08}, "bader_charge_of_the_bound_molecule_e": -0.03, "binding_energy_eV": {"r²SCAN+rVV10": -0.67, "rev-vdW-DF2": -0.47, "optB88-vdW": -0.52, "spread": "0.20 eV (30%)"}, "vibrations": "calculated", "desorption": {"log10_prefactor_per_second_at_250_C": 16.1, "log10_rate_constant_per_second": {"r²SCAN+rVV10": [9.0, 10.4, 11.3], "rev-vdW-DF2": [11.4, 12.3, 12.9], "optB88-vdW": [10.8, 11.8, 12.5], "spread": [2.4, 1.9, 1.6]}}}, "fastest_reaction_by_r²SCAN+rVV10_at_250_C": {"equation": "AcOH → OAc* + H*, by O–H scission", "doubts": ["Some of these results are doubtful; see the notes after them."], "sort": "scission of its O–H bond", "lengths_at_its_top_Å": {"O–H, parting": 1.51}, "bader_charge_of_the_gas's_atoms_at_its_end_e": -0.95, "reaction_energy_eV": {"r²SCAN+rVV10": -1.16, "rev-vdW-DF2": -0.72, "optB88-vdW": -0.79, "spread": "0.44 eV (38%)"}, "vibrations": "calculated", "log10_prefactor_per_second_at_250_C": 13.1, "notes_on_the_results": {"doubts": ["By r²SCAN+rVV10 at 250 °C its H could return within a second, so its rate holds only if that H is carried off."]}}, "other_reactions": [{"equation": "AcOH → C₂H₃O₂* + H*, by C–H scission", "r²SCAN+rVV10": {"reaction_energy_eV": -0.23}}]}, "HfO₂": {"cell": "1.19 nm², 105 atoms before the gas, 1×1 k-points and 540 eV", "whole_molecule": {"held_by": "1 bond between its O and the face's Hf and 1 hydrogen bond between its H and the face's O", "shortest_distances_Å": {"its O to the face's Hf": 2.34, "its H to the face's O": 1.51}, "its_most_stretched_bond": "O–H, by 7%", "bader_charge_of_the_bound_molecule_e": -0.03, "binding_energy_eV": {"r²SCAN+rVV10": -1.33, "rev-vdW-DF2": -1.14, "optB88-vdW": -1.29, "HSE06-D3(BJ)": -1.31, "ωB97M-V": -1.31, "spread": "0.19 eV (14%)"}, "vibrations": "calculated", "desorption": {"log10_prefactor_per_second_at_250_C": 17.5, "log10_rate_constant_per_second": {"r²SCAN+rVV10": [2.5, 7.3], "rev-vdW-DF2": [4.8, 7.2, 8.9], "optB88-vdW": [3.0, 5.8, 7.7], "HSE06-D3(BJ)": [2.8, 5.6, 7.5], "ωB97M-V": [2.7, 5.6, 7.5]}}}, "fastest_reaction_by_r²SCAN+rVV10_at_250_C": {"equation": "OH* + AcOH → OAc* + H₂O", "sort": "condensation of its O–H with the face's O–H group", "lengths_at_its_top_Å": {"O–H, parting": 1.2, "H–O, forming": 1.23, "Hf–O, forming": 2.49}, "reaction_energy_with_the_by_product_in_the_gas_eV": {"r²SCAN+rVV10": -0.66, "rev-vdW-DF2": -0.55, "optB88-vdW": -0.63, "HSE06-D3(BJ)": -0.63, "ωB97M-V": -0.67, "spread": "0.12 eV (18%)"}, "desorption_barrier_of_the_by_product_eV": {"r²SCAN+rVV10": 0.53, "rev-vdW-DF2": 0.41, "optB88-vdW": 0.46, "HSE06-D3(BJ)": 0.51, "ωB97M-V": 0.46, "spread": "0.12 eV (23%)"}, "vibrations": "calculated and estimated", "log10_prefactor_per_second_at_250_C": 13.1}, "other_reactions": [{"equation": "AcOH → OAc* + H*, by O–H scission", "r²SCAN+rVV10": {"reaction_energy_eV": -1.57}, "notes_on_the_results": {"doubts": ["No barrier was found.", "At 250 °C its product mostly falls back."]}}]}}, "inhibitor_layers": {"Cu(111)": {"form": "a layer of C₂H₃O₂ from AcOH, held by O–Cu bonds (AcOH → C₂H₃O₂* + ½ H₂)", "molecules_in_the_cell": 10, "molecules_per_nm2": 6.7, "height_Å": 4.5, "bonds_to_the_face": {"O–Cu": {"for_each_molecule": 2.2, "mean_Å": 2.01}}, "share_of_the_face_hidden_from_above": 0.97, "widest_opening_from_above_Å": 0.6, "widest_opening_with_one_missing_Å": 2.1, "energy_of_adding_the_first_eV": {"r²SCAN+rVV10": -0.81, "rev-vdW-DF2": -0.52, "optB88-vdW": -0.62, "spread": "0.29 eV (36%)"}, "loss_by_heat": {"equation": "C₂H₃O₂* → C₂H₃O* + O*", "doubts": ["An acid's layer on a metal may also decompose by C–H scission, which wasn't searched, and so may go far sooner than this.", "Some of these results are doubtful; see the notes after them."], "reaction_energy_eV": {"r²SCAN+rVV10": 2.23, "rev-vdW-DF2": 2.28, "optB88-vdW": 2.32, "spread": "0.09 eV (4%)"}, "vibrations": "calculated and estimated", "log10_rate_of_crossing_its_top_per_molecule_per_second": {"r²SCAN+rVV10": [-14.0, -8.8, -5.3], "rev-vdW-DF2": [-14.0, -8.8, -5.3], "optB88-vdW": [-14.5, -9.2, -5.6], "spread": [0.5, 0.4, 0.3]}, "notes_on_the_results": {"doubts": ["By r²SCAN+rVV10 at 250 °C its product mostly falls back, so its rate of crossing is an upper limit on its decomposing by this path.", "In C₂H₃O₂* → C₂H₃O* + O* nothing was followed to the gas. Its products lie where the path ended, which may be far above their lowest places. So the molecule may decompose nearly as fast as it crosses that top.", "At the top of C₂H₃O₂* → CH₃* + CO₂ one of the face's Cu atoms is pulled 3.0 Å out of it. The top's energy includes that, so it isn't the reaction's on a flat face."]}}, "loss_by_H₂O": {"equation": "C₂H₃O₂* + H₂O → AcOH + OH*", "doubts": ["Some of these results are doubtful; see the notes after them."], "reaction_energy_with_the_by_product_in_the_gas_eV": {"r²SCAN+rVV10": 0.68, "rev-vdW-DF2": 0.58, "optB88-vdW": 0.72, "spread": "0.14 eV (21%)"}, "vibrations": "calculated", "log10_rate_per_molecule_per_second": {"r²SCAN+rVV10": [-0.4, 0.9, 1.3], "rev-vdW-DF2": [-1.0, -0.6, -0.3], "optB88-vdW": [-1.1, -0.4, -0.1], "spread": [0.7, 1.5, 1.6]}, "notes_on_the_results": {"doubts": ["This is of H₂O's binding. The face has rearranged under the bound molecule, in that 2 of its Cu–O bonds parted. The binding includes that, and no barrier to it was searched for."]}}}, "HfO₂": {"height_Å": 2.2, "bonds_to_the_face": {"C–Hf": {"for_each_molecule": 0.2, "mean_Å": 2.74}, "O–Hf": {"for_each_molecule": 2.4, "mean_Å": 2.26}}, "share_of_the_face_hidden_from_above": 0.95, "widest_opening_with_one_missing_Å": 1.4, "energy_of_adding_the_first_eV": {"r²SCAN+rVV10": -0.66, "rev-vdW-DF2": -0.55, "optB88-vdW": -0.63, "HSE06-D3(BJ)": -0.63, "ωB97M-V": -0.67, "spread": "0.12 eV (18%)"}, "loss_by_H₂O": {"equation": "C₂H₃O₂* + H₂O → AcOH + OH*", "doubts": ["Where a top has no imaginary vibration, its softest one is taken as the reaction's.", "Some of these results are doubtful; see the notes after them."], "reaction_energy_with_the_by_product_in_the_gas_eV": {"r²SCAN+rVV10": 0.88, "rev-vdW-DF2": 0.72, "optB88-vdW": 0.86, "ωB97M-V": 0.97}, "vibrations": "calculated", "log10_rate_per_molecule_per_second": {"r²SCAN+rVV10": [-5.6, -4.2, -3.2], "rev-vdW-DF2": [-6.4, -4.9, -3.8], "optB88-vdW": [-5.7, -4.3, -3.3], "HSE06-D3(BJ)": [-6.5, -5.0, -3.9], "ωB97M-V": [-6.0, -4.5, -3.5], "spread": [0.9, 0.7]}, "notes_on_the_results": {"doubts": ["Another proposed path, which might be lower, came to nothing in DFT.", "Its top has no imaginary vibration among the atoms that were moved, so it's very flat, or needs more of the face to move.", "The layer is crowded, in that its weakest molecule gains 0.8 eV less than a lone one in r²SCAN+rVV10. Any one molecule's loss can relieve that, so a fast loss may only thin the layer."]}}, "notes_on_the_results": {"doubts": ["At 200 °C, with the inhibitor at 100 Pa and what it gives off at 0.1 Pa, this layer's free energy is about 0.3 eV a cell above that of a layer of 7 molecules, by r²SCAN+rVV10 and a lone molecule's thermal terms. So it would fill only with more of the inhibitor, or less of that gas."]}}}, "precursor_on_a_full_layer": {"Cu(111)": {"cell": "1.48 nm², with 178 atoms in the slab and its layer, 2×2 k-points and a cutoff of 540 eV", "whole_molecule": {"held_by": "no bond or hydrogen bond, going by distances", "shortest_distances_Å": {"its H to an inhibitor's H": 2.11}, "height_of_its_Hf_above_the_undisturbed_layer's_highest_heavy_atom_Å": 3.6, "bader_charge_of_the_bound_molecule_e": 0.01, "binding_energy_eV": {"r²SCAN+rVV10": -0.82, "rev-vdW-DF2": -0.67, "optB88-vdW": -1.07, "spread": "0.40 eV (49%)"}, "vibrations": "estimated", "desorption": {"log10_prefactor_per_second_at_250_C": 19.9, "log10_rate_constant_per_second": {"r²SCAN+rVV10": [11.4, 13.0, "at once"], "rev-vdW-DF2": ["at once", "at once", "at once"], "optB88-vdW": [8.4, 10.6, 12.1]}}}, "fastest_reaction_by_r²SCAN+rVV10_at_250_C": {"equation": "Hf(OiPr)₄ → C₁₂H₂₇HfO₄* + H*, by C–H scission", "doubts": ["Some of these results are doubtful; see the notes after them."], "sort": "scission of one of its C–H bonds", "lengths_at_its_top_Å": {"C–H, parting": 1.94}, "vibrations": "estimated", "log10_prefactor_per_second_at_250_C": 11.4, "notes_on_the_results": {"doubts": ["By r²SCAN+rVV10 at 250 °C its H could return within a second, so its rate holds only if that H is carried off.", "Its product has a HfC₁₂H₂₇O₄ with no bond to the face or the layer. Whether that would stay wasn't calculated.", "The search moved inhibitors by up to 2.6 Å across the face, and the energies include that. No barrier to those moves was calculated, so the layer may block more than this shows."]}}, "other_reactions": [{"equation": "[C₂H₃O₂]* + Hf(OiPr)₄ → OiPr* + [C₂H₃O₂]Hf(OiPr)₃*, where the inhibitor's group is in square brackets", "doubts": ["Some of these results are doubtful; see the notes after them."], "notes_on_the_results": {"doubts": ["Its product is a neutral HfC₁₁H₂₄O₅ with no bond to the face or the layer, which could desorb. That wasn't calculated, so its rate isn't that of anything's staying, and leaves out any escape before that product falls back."]}}]}}, "precursor_on_a_layer_with_one_molecule_missing": {"Cu(111)": {"cell": "1.48 nm², with 171 atoms in the slab and its layer, 2×2 k-points and a cutoff of 540 eV", "whole_molecule": {"held_by": "no bond or hydrogen bond, going by distances", "shortest_distances_Å": {"its Hf to an inhibitor's H": 3.29}, "height_of_its_Hf_above_the_undisturbed_layer's_highest_heavy_atom_Å": 3.3, "bader_charge_of_the_bound_molecule_e": 0.01, "binding_energy_eV": {"r²SCAN+rVV10": -0.9, "rev-vdW-DF2": -0.72, "optB88-vdW": -1.13, "spread": "0.41 eV (46%)"}, "vibrations": "estimated", "desorption": {"log10_prefactor_per_second_at_250_C": 19.9, "log10_rate_constant_per_second": {"r²SCAN+rVV10": [10.4, 12.2, "at once"], "rev-vdW-DF2": [12.7, "at once", "at once"], "optB88-vdW": [7.7, 10.1, 11.6], "spread": [5.0, null, null]}}}, "fastest_reaction_by_r²SCAN+rVV10_at_250_C": {"equation": "Hf(OiPr)₄ → C₁₂H₂₇HfO₄* + H*, by C–H scission", "doubts": ["Some of these results are doubtful; see the notes after them."], "sort": "scission of one of its C–H bonds", "lengths_at_its_top_Å": {"C–H, parting": 1.61}, "vibrations": "estimated", "log10_prefactor_per_second_at_250_C": 9.9, "notes_on_the_results": {"doubts": ["By r²SCAN+rVV10 at 250 °C its H could return within a second, so its rate holds only if that H is carried off.", "The search moved inhibitors by up to 2.4 Å across the face, and the energies include that. No barrier to those moves was calculated, so the layer may block more than this shows."]}}, "other_reactions": [{"equation": "Hf(OiPr)₄ → Hf(OiPr)₃* + OiPr*", "doubts": ["Some of these results are doubtful; see the notes after them."], "notes_on_the_results": {"doubts": ["At 250 °C its product mostly falls back.", "The search moved inhibitors by up to 1.9 Å across the face, and the energies include that. No barrier to those moves was calculated, so the layer may block more than this shows."]}}, {"equation": "[C₂H₃O₂]* + Hf(OiPr)₄ → OiPr* + [C₂H₃O₂]Hf(OiPr)₃*, where the inhibitor's group is in square brackets", "doubts": ["Some of these results are doubtful; see the notes after them."], "notes_on_the_results": {"doubts": ["At 250 °C its product mostly falls back.", "Its saddle wasn't followed down to the reactants and the products."]}}]}}, "run_times": {"about": "Measured hours of all the calculations that this pair draws on, most of which other records share. A card is a GPU.", "programs": ["dft", "dft", "PET-MAD-S 1.6.0", "dft-python", "simple-dftd3 1.7"], "r²SCAN+rVV10": {"core_hours": 5096.85}, "rev-vdW-DF2": {"core_hours": 384.3}, "optB88-vdW": {"core_hours": 374.07}, "HSE06-D3(BJ)": {"core_hours": 223.28, "card_hours": 0.24}, "ωB97M-V": {"core_hours": 1383.66, "card_hours": 0.41}, "searches, and other runs": {"core_hours": 1922.25, "card_hours": 0.47}}}